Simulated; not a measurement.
{"formula": "Y2ZrIr3", "space_group": "P6_3/mmc", "property": "electric field gradients and quadrupole couplings", "method": {"name": "r²SCAN", "program": "dft", "known_error": "These runs use's own PAW data, which differ from the ground state's."}, "notes": ["The gradients are for atoms at rest. Vzz is the tensor's principal value of largest size. A coupling is the size of eQVzz/h, for the isotope's tabulated quadrupole moment Q (Stone, IAEA, INDC(NDS)-0833, 2021).", "Spin–orbit coupling is left out, which can move the gradients at and beside Ir. In our tests it moved some heavy elements' by next to nothing, and Bi's in Bi₂Se₃ by over half."], "caution": "Some of these results are doubtful; see the notes after them.", "structure": {"cell": {"a": 5.705, "c": 8.268}, "sites": [["Y", "4f", "1/3", "2/3", 0.0613], ["Zr", "2a", 0, 0, 0], ["Ir", "6h", 0.825, 0.65, 0.25]], "relaxed_in": "r²SCAN", "starting_structure": "a guess, made by putting other elements into another crystal's structure, and relaxing or resizing it with learned potentials"}, "values": {"sites": {"Y": {"Vzz_1e21_V_per_m2": 3.47, "asymmetry": 0.0}, "Zr": {"Vzz_1e21_V_per_m2": -11.9, "asymmetry": 0.0, "isotope": "91Zr", "quadrupole_coupling_size_MHz": 50.7, "highest_NQR_line_MHz": 15.2}, "Ir": {"Vzz_1e21_V_per_m2": 26.9, "asymmetry": 0.08, "Vzz_axis": "along c", "isotope": "191Ir", "quadrupole_coupling_size_MHz": 531, "highest_NQR_line_MHz": 266}}}, "ground_state": {"method": "r²SCAN", "program": "dft", "energy_above_hull_meV_per_atom": 0, "magnetic_order": "none"}, "notes_on_the_results": {"notes": ["By Löwdin's projections in the DFT code, Ir's d orbitals hold 8.03 electrons, and dxy + dx²−y² − (dxz + dyz)/2 − dz² is −0.08, with z along the axis of Vzz. These counts move charge from anions to cations, so they compare only between sites with like neighbours, and to about 0.03 electron. A positive imbalance makes Vzz more positive, but uneven p orbitals, which aren't counted, often outweigh it.", "The gradient at Ir is less sure than the known error says.", "At Y and Zr, a coarser mesh of k-points may change the gradient by up to a quarter, or by 0.04 × 10²¹ V/m² where it is small."]}, "run_times": {"this_property": ["r²SCAN single point with electric field gradients (12 atoms, 968 k-points): 1.7 min on 4 vCPUs (Intel Xeon).", "r²SCAN single point with electric field gradients on a coarser k-mesh as a check (12 atoms, 486 k-points): 24 s on 4 vCPUs (Intel Xeon).", "r²SCAN single point (12 atoms, 486 k-points): 52 s on 4 vCPUs (AMD EPYC).", "Together these used 12 vCPU-minutes."]}}